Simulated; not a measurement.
{"formula": "WMnCo", "space_group": "Imma", "property": "Bader charges", "method": {"name": "r²SCAN, with Bader's analysis of the density", "program": "our DFT code", "known_error": "In our tests on over 100 crystals, our DFT code's and VASP's mean charges of an element differed by 0.01 e in the median, and by about 0.3 e at most, in perchlorates, where our DFT code's match a calculation with all the electrons."}, "notes": ["A Bader charge is not an oxidation state: in a salt it's usually smaller, and in an alloy it also counts how the atoms share the space.", "Our own script averages the atoms' charges, and gives any maximum of the density on a bond between two like atoms of a non-metal or metalloid to those atoms.", "Electrons between the atoms, as in an electride, count as an atom's unless the density has a maximum there.", "The values leave out spin–orbit coupling.", "The remaining notes are on the crystal's structure and ground state.", "r²SCAN puts the magnetic metals Cr, Fe and Co too low in energy beside many of their compounds, so one that has been made can seem unstable, most of all where that element is among its competing phases.", "r²SCAN can give a metal moments that are too large, or that the real one lacks, and can choose the wrong order."], "structure": {"cell": {"a": 4.673, "b": 4.79, "c": 6.683}, "sites": [["W", "4e", 0, 0.25, 0.6281], ["Mn", "4c", 0.25, 0.25, 0.25], ["Co", "4a", 0, 0, 0]], "relaxed_in": "r²SCAN", "starting_structure": "a calculated one from the Alexandria database"}, "values": {"mean_charges_e": {"W": 0.32, "Mn": 0.19, "Co": -0.51}, "mean_basin_volumes_Å3": {"W": 15.6, "Mn": 10.3, "Co": 11.4}}, "ground_state": {"method": "r²SCAN", "program": "our DFT code", "energy_above_hull_meV_per_atom": 188, "magnetic_order": "antiferromagnetic"}, "notes_on_the_results": {"notes": ["The remaining notes are on the crystal's structure and ground state.", "The crystal's relaxation began in space group Ima2 with 6 atoms in the primitive cell, and ended within 0.03 Å of the higher symmetry of space group Imma."]}, "run_times": {"this_property": ["Our DFT code, r²SCAN single point with Bader charges (6 atoms, 1,152 k-points, spin-polarised): 37 s on 16 vCPUs (AMD EPYC)."]}}